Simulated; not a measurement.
{"formula": "Sc3ZnO", "space_group": "Cmcm", "property": "electric field gradients and quadrupole couplings", "method": {"name": "r²SCAN", "program": "dft", "known_error": "In our tests on 74 crystals, 83 quadrupole couplings of various elements lay typically 10% from the measured ones, and within 25% four times in five, though small ones can be far off."}, "notes": ["The gradients are for atoms at rest. Vzz is the tensor's principal value of largest size. A coupling is the size of eQVzz/h, for the isotope's tabulated quadrupole moment Q (Stone, IAEA, INDC(NDS)-0833, 2021). A site's number counts its element's sites in the structure's order."], "caution": "Some of these results are doubtful; see the notes after them.", "structure": {"cell": {"a": 3.327, "b": 11.441, "c": 8.725}, "sites": [["Sc", "4c", 0, 0.0498, 0.25], ["Sc", "8f", 0, 0.3736, 0.0526], ["Zn", "4c", 0, 0.7445, 0.25], ["O", "4a", 0, 0, 0]], "relaxed_in": "r²SCAN", "starting_structure": "a calculated one from the Open Quantum Materials Database"}, "values": {"sites": {"Sc1": {"Vzz_1e21_V_per_m2": -3.83, "asymmetry": 0.26, "Vzz_axis": "along a", "isotope": "45Sc", "quadrupole_coupling_size_MHz": 20.4, "highest_NQR_line_MHz": 4.33}, "Sc2": {"Vzz_1e21_V_per_m2": -1.06, "asymmetry": 0.91, "Vzz_axis": "at 87° to its shortest bond (to O)", "isotope": "45Sc", "quadrupole_coupling_size_MHz": 5.62, "highest_NQR_line_MHz": 1.1}, "Zn": {"Vzz_1e21_V_per_m2": 5.85, "asymmetry": 0.31, "isotope": "67Zn", "quadrupole_coupling_size_MHz": 17.3, "highest_NQR_line_MHz": 5.09}, "O": {"Vzz_1e21_V_per_m2": 1.02, "asymmetry": 0.16, "isotope": "17O", "quadrupole_coupling_size_MHz": 0.633, "highest_NQR_line_MHz": 0.189}}}, "ground_state": {"method": "r²SCAN", "program": "dft", "energy_above_hull_meV_per_atom": 31, "magnetic_order": "none"}, "notes_on_the_results": {"notes": ["At Zn and O, a coarser mesh of k-points may change the gradient by up to a quarter, or by 0.04 × 10²¹ V/m² where it is small.", "Where the asymmetry is near 1, Vzz's sign and axis say little.", "The remaining notes are on the crystal's structure and ground state.", "The crystal lies 31 meV per atom above another structure of this formula, one from OQMD in space group Pm-3m."]}, "run_times": {"this_property": ["r²SCAN single point with electric field gradients, 2 runs (10 atoms): 13 s (1,176 k-points) and 21 s (2,430 k-points) on 16 vCPUs (AMD EPYC)."]}}